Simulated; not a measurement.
{"film": "amorphous In–Ga–Zn oxide (In:Ga:Zn = 2:1:2)", "defect": "one added H", "method": "Plane-wave PAW DFT in VASP 6.6.1, with the potentials In_d, Ga_d_GW, Zn, O and H, at 450 eV, in a periodic amorphous cell of about 72 metal atoms, made self-consistent at the one k-point (¼, ¼, ¼). Each run begins with a rough one in PBEsol, which in a charged cell gives a BRMIX warning, as it starts from neutral atoms. Every run is a single point at a structure that r²SCAN relaxed in our DFT code, in a cell that a learned potential had quenched. A defect's structure is a minimum from a search about one site. It needn't be the lowest there, nor its charge the stable one. The cell has one defect for about 100 O, and a uniform background cancels any charge. Its O are matched to the perfect film's by the least movement, which also names any vacant site, and a distance from the defect is from the nearest of that site and its H. r²SCAN and LAK are meta-GGAs, and HSE06 is a screened hybrid. A shift is a core electron's binding energy, as XPS sees it, less its element's mean in the perfect cell. An initial-state shift has no hole, and is that of the depth of r²SCAN's 1s level, for the metals too. A shift with the hole comes from the cost in total energy of taking an electron from one atom's O 1s, In 3d, Ga 2p or Zn 2p shell and out of the cell, while the valence electrons relax, without spin, and the atoms and the other core electrons are held. That cost less the 1s level's depth is set against its mean over eight O, or two atoms of that metal, drawn at random from the perfect cell, and the difference is added to the initial-state shift. A defect's cell is aligned with the perfect one on the levels of the half of the atoms that lie furthest from the defect. The atoms described are any hydroxyl's O, the nearest metal to any H on metal and, where electrons are trapped, the nearby metal or pair of metals whose spheres gain most s electrons in r²SCAN. Beside an H, those must also match the metals that hold the electrons in our DFT code. If that leaves no O or no metal, the most changed one is added, which is that within 4 Å whose 1s level the defect moves most, up or down. In, Ga and Zn count as bonded to O within 2.65, 2.35 and 2.5 Å, and to H within 2.45, 2.2 and 2.25, and H to O within 1.3.", "film's_making": "The film is modelled by 7 cubic, periodic and stoichiometric cells of 161 atoms, with no surface and no hydrogen of their own. A learned potential cooled each from a melt, at 10 K/ps from 1,900 to 700 K, at no pressure. 1 more of this film's cells was dropped for beginning to crystallise. r²SCAN relaxed the cells to zero pressure, though a cube keeps a shear stress of about 1 GPa, and aged them: it put a vacancy (neutral, and +2) or a proton at each O, or a hydride beside each metal atom, relaxed, undid that and relaxed again, and kept any form that was over 0.04 eV lower with no O–O or metal–metal bond. A wider search can still find lower ones. A sputtered or ALD film isn't made so, and its structure may differ.", "known_errors": "An initial-state shift can have the wrong sign beside a defect: in our first 450 or so defects, r²SCAN's hole added 0.4 to 1.0 eV at a hydroxyl, and took 0.3 to 1.0 eV from a metal with trapped electrons, 0.2 ± 0.1 from a hydride's metal and 0.1 ± 0.2 from an O beside a vacancy. Beside a charged defect that was alone, with no free carriers, the shifts would be roughly 0.2 eV higher for each positive charge and lower for each negative one, which can be 100% of them, and that isn't added. The few drawn atoms leave the zero of the shifts with a hole unsure by about 0.04 eV, or 8% of a shift of 0.5 eV. In five defects' cells, a cutoff of 600 eV or four k-points moved r²SCAN's shifts by at most 0.01 eV, or 2% of their mean size. Between gases, such shifts were within about 5% of those of PySCF with all electrons, though each metal had only two or three gases. No larger cell was tried, and no second code has repeated a film.", "lab_check": "Against hydroxyls' measured O 1s shifts in eight crystalline hydroxides and oxyhydroxides, r²SCAN's were 14% (0.16 eV) off on average, mostly too small, which passes our bar of 25%. LAK's and HSE06's were 12% off. In amorphous InGaZnO₄, ZnGa₂O₄ and ZnAl₂O₄, seven separations of O 1s from a metal's line, less the same in that metal's own oxide, were 92% (0.23 eV) off in r²SCAN, which misses that bar, though the sources themselves scatter by 0.1 to 0.3 eV. The shifts of metal–metal bonds in GaSe and InSe had the right sign and were 33% too small, but are too few for a test. No shift at a vacancy or a hydride was checked.", "series": "XPS shifts: added H atoms in amorphous In–Ga–Zn oxide (In:Ga:Zn = 2:1:2)", "cell": {"name": "cell 2, site 97", "atoms_with_no_defect": "In28 Ga14 Zn28 O91", "side_Å": 12.71, "film's_density_g/cm³": 6.03}, "charge": "−1", "hydrogen_is": "H on metal", "atoms_within_4_Å_of_the_defect_or_described_below,_by_their_numbers_in_this_cell,_xyz_in_Å": "H 161: 0.00 0.00 0.00; In 8: 1.30 0.65 -1.07; In 19: -0.69 1.58 1.02; O 98: 0.46 -2.15 1.02; O 158: 1.05 2.40 0.16; O 97: -2.16 -1.46 -0.62; O 123: -1.61 2.01 -0.81; O 109: 0.52 0.41 2.65; O 75: -0.36 0.22 -2.70; O 107: -2.25 0.33 1.71; O 111: 2.82 -0.46 0.31; Ga 32: -1.09 -2.75 0.07; In 14: -2.36 0.29 -1.76; O 149: 2.01 -1.06 -2.19; Zn 52: 2.34 -0.43 2.15; In 16: 2.17 -2.38 -0.56; O 156: 0.23 -2.87 -1.59; In 12: -1.07 -1.01 2.96; Ga 29: 0.34 -1.50 -3.20; Zn 51: -3.47 -0.76 0.64; O 88: 2.76 1.59 -2.28; O 73: -1.92 -2.76 2.13", "about_this_form": ["This form came from a search for H on metal, which usually isn't the lowest at this charge: in r²SCAN a hydroxyl beside a metal–metal bond is often lower."], "atoms": [{"line": "O 1s of atom 158", "is": "the most changed O within 4 Å", "neighbours_(and_how_many_O_each_metal_has)": "Ga at 1.81 Å (4 O), In at 2.11 Å (5 O), In at 2.16 Å (5 O)", "from_the_defect_Å": 2.63, "in_the_perfect_film": "Ga at 1.86 Å (4 O), In at 2.07 Å (5 O), In at 2.08 Å (5 O)", "moved_from_there_Å": 0.29, "initial-state_shift_in_r²SCAN_eV": -0.2, "of_which_the_change_from_the_perfect_film_eV": -0.7, "shift_with_the_hole_eV": {"r²SCAN": -0.11, "LAK": -0.06, "HSE06": -0.1}}, {"line": "In 3d of atom 8", "is": "the nearest metal to an H on metal", "neighbours": "O at 2.11, 2.16, 2.16, 2.33 and 2.37 Å; H at 1.81 Å; nearest metal Zn at 3.00 Å", "from_the_defect_Å": 1.81, "in_the_perfect_film": "O at 2.07, 2.09, 2.12, 2.21 and 2.26 Å; nearest metal Zn at 2.94 Å", "moved_from_there_Å": 0.15, "initial-state_shift_in_r²SCAN_eV": -0.04, "of_which_the_change_from_the_perfect_film_eV": -0.53, "shift_with_the_hole_eV": {"r²SCAN": -0.16, "LAK": -0.16, "HSE06": -0.2}}], "other_atoms_within_4_Å": {"columns": "the atom (and its neighbours), its distance from the defect in Å, its initial-state shift in r²SCAN, and the change in that from the perfect film, in eV", "rows": ["In 19 (5 O and 1 H, was 5 O) 2.00 -0.20 -0.41", "O 98 (InGa2) 2.43 0.06 -0.09", "O 97 (InGaZn) 2.68 -0.57 -0.07", "O 123 (In2Ga) 2.70 -0.76 -0.31", "O 109 (In2GaZn) 2.73 0.37 -0.15", "O 75 (In3Ga) 2.74 -0.24 -0.40", "O 107 (In3Zn) 2.84 -0.08 -0.14", "O 111 (In2Zn2) 2.88 0.13 -0.23", "Ga 32 (5 O) 2.96 -0.07 -0.03", "In 14 (6 O) 2.97 -0.53 -0.03", "O 149 (In2GaZn) 3.15 -0.34 -0.14", "Zn 52 (4 O) 3.21 0.24 -0.04", "In 16 (6 O) 3.27 0.04 -0.05", "O 156 (InGa3) 3.28 0.33 -0.06", "In 12 (5 O) 3.31 0.39 -0.04", "Ga 29 (5 O) 3.55 0.12 -0.09", "Zn 51 (4 O) 3.61 -0.41 -0.08", "O 88 (In3Zn) 3.92 0.01 -0.10", "O 73 (InGaZn2) 3.98 -0.02 -0.08"]}, "initial-state_shifts_in_r²SCAN_of_the_cell's_91_O": {"mean_change_from_the_perfect_film_of_the_12_within_4_Å_eV": -0.21, "greatest_eV": {"here": 0.89, "at_the_same_sites_in_the_perfect_film": 0.9}, "number_over_+0.8_eV": {"here": 1, "at_the_same_sites_in_the_perfect_film": 1}}, "rough_addition_to_the_shifts_beside_the_defect_if_it_were_alone,_with_no_background_or_free_carriers,_as_a_point_charge_in_the_film's_calculated_static_permittivity_eV": -0.2, "mean_seconds_for_one_hole_on_16_vCPUs,_with_the_last_two_starting_from_r²SCAN's_orbitals": {"the start in PBEsol": 207, "r²SCAN": 378, "LAK": 498, "HSE06": 2450}, "run_times": ["r²SCAN ground state, with core levels and field gradients, in VASP, 2 runs (161 to 162 atoms): 584 to 639 s each on 16 vCPUs (AMD EPYC).", "single points with a core hole in r²SCAN, then LAK, then HSE06, in VASP, 2 runs (162 atoms): 3,249 to 3,819 s each on 16 vCPUs (Intel Xeon).", "LAK ground state, with core levels and field gradients, in VASP (162 atoms): 724 s on 16 vCPUs (AMD EPYC).", "HSE06 ground state, with core levels and field gradients, in VASP (162 atoms): 3,930 s on 16 vCPUs (AMD EPYC)."]}